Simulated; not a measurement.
{"formula": "Rh14IrZn", "space_group": "Amm2", "property": "relaxed structure and formation energy", "method": {"name": "r²SCAN", "program": "dft", "known_error": "On alloys and other crystals with few anions or none in our tests, it missed measured formation enthalpies by 0.05 eV per atom and volumes by 1.5% on average. Its competing phases and elements may have used any of our builds. Put on one zero, their energies agreed within 0.13 meV per atom in nine of ten, but about one magnetic run in fifty ended in another state."}, "notes": ["A learned potential took the relaxation's first steps, and DFT finished it. No distortion of lower symmetry was looked for, except any that an order of spins or orbitals brings, so the crystal may be unstable against one.", "The values with spin–orbit coupling rest on a further run, with no atom moved. All the others leave it out.", "The hull is built from a list of measured and predicted phases of these elements, in the same method. Most of those were relaxed by a learned potential and then loosely by DFT, which in a few left the potential's cell as it was.", "In our tests the cohesive energies of 22 transition metals missed by 0.4 eV per atom on average, and a compound carries its elements' errors in proportion.", "The states at the Fermi level are averaged over about 0.1 eV.", "A label such as Rh1 counts that element's sites, in the structure's order.", "The formation energy is relative to fcc Rh, fcc Ir and hcp Zn.", "Our list of phases has no other structure of this formula, so none was compared."], "values": {"formation_energy_eV_per_atom": -0.024, "energy_above_hull_meV_per_atom": 36, "cohesive_energy_eV_per_atom": 5.32, "band_gap_eV": 0.0, "states_at_fermi_level_per_eV_per_atom": 1.22, "unenhanced_sommerfeld_coefficient_mJ_per_K2_per_mol_of_atoms": 2.88, "density_g_per_cm3": 12.82, "volume_Å3_per_atom": 13.74, "magnetic_order": "none", "formation_energy_with_spin_orbit_eV_per_atom": -0.027, "band_gap_with_spin_orbit_eV": 0.0, "states_at_fermi_level_with_spin_orbit_per_eV_per_atom": 1.23, "dimensions_of_bonding": 3, "is_polar": true, "nearest_neighbours_Å": {"Rh–Ir": 2.66, "Rh–Rh": 2.67, "Rh–Zn": 2.67}, "neighbours": {"Rh1, Rh2 and Rh5": "12 Rh at 2.68 to 2.70 Å [anticuboctahedron]", "Rh3": "11 Rh (3 at 2.68 and 8 at 2.69 Å) and 1 Zn at 2.69 Å [cuboctahedron]", "Rh4": "1 Ir at 2.66 Å and 11 Rh at 2.67 to 2.70 Å [cuboctahedron]", "Rh6": "2 Ir at 2.66 and 2.72 Å, 8 Rh at 2.67 to 2.71 Å and 2 Zn at 2.68 and 2.70 Å [anticuboctahedron]", "Rh7": "1 Zn at 2.67 Å, 1 Ir at 2.67 Å and 10 Rh (2 at 2.68, 3 at 2.69 and 5 at 2.70 Å) [cuboctahedron]", "Ir": "10 Rh (4 at 2.66, 4 at 2.67 and 2 at 2.72 Å) and 2 Zn at 2.69 Å [anticuboctahedron]", "Zn": "10 Rh at 2.67 to 2.70 Å and 2 Ir at 2.69 Å [anticuboctahedron]"}, "lowest_mixture_of_other_formulas": [{"formula": "Rh", "share_of_atoms": 0.562}, {"formula": "Rh4Ir", "space_group": "I4/m", "share_of_atoms": 0.312, "formation_energy_eV_per_atom": -0.018, "structure_is_from": "Alexandria"}, {"formula": "RhZn", "space_group": "Pm-3m", "share_of_atoms": 0.125, "formation_energy_eV_per_atom": -0.436, "structure_is_from": "the Materials Project"}], "energy_above_that_mixture_meV_per_atom": 36}, "structure": {"cell": {"a": 8.767, "b": 5.382, "c": 9.321}, "sites": [["Rh", "2a", 0, 0, 0.0003], ["Rh", "2a", 0, 0, 0.5], ["Rh", "4c", 0.2496, 0, 0.1665], ["Rh", "4c", 0.2517, 0, 0.6673], ["Rh", "4d", 0, 0.2499, 0.2502], ["Rh", "4e", 0.5, 0.2483, 0.5847], ["Rh", "8f", 0.2519, 0.2495, 0.9163], ["Ir", "2b", 0.5, 0, 0.8318], ["Zn", "2b", 0.5, 0, 0.3333]], "relaxed_in": "r²SCAN", "before_relaxation": {"source": "a calculated one from the Alexandria database", "space_group": "Amm2", "cell": {"a": 8.886, "b": 5.432, "c": 9.404}, "sites": [["Rh", "2a", 0, 0, 0], ["Rh", "2a", 0, 0, 0.4997], ["Rh", "4c", 0.2497, 0, 0.1665], ["Rh", "4c", 0.2519, 0, 0.6671], ["Rh", "4d", 0, 0.2497, 0.2501], ["Rh", "4e", 0.5, 0.249, 0.5845], ["Rh", "8f", 0.2522, 0.2496, 0.9162], ["Ir", "2b", 0.5, 0, 0.8324], ["Zn", "2b", 0.5, 0, 0.3332]]}}, "notes_on_the_results": {"notes": ["No lower state came from starting with parallel or opposed spins. The first, coarse run had moments, which died in the relaxation."]}, "run_times": {"relaxation_and_ground_state": ["The learned potential PET-MAD, first guess at the structure, which DFT may not use (16 atoms): 14 s on 4 vCPUs (AMD EPYC).", "r²SCAN single point, 4 runs (16 atoms): from 44 s (192 k-points, light settings) to 66 s (48 k-points, spin-polarised) on 4 vCPUs (Intel Xeon), summing to 3.4 min.", "r²SCAN single point, 18 runs: from 9 s (16 atoms, 180 k-points, spin-polarised, light settings) to 2.0 min (32 atoms, 96 k-points, spin-polarised, light settings) on 16 vCPUs, summing to 15 min.", "r²SCAN relaxation, 3 runs (16 atoms): from 27 s (180 k-points, spin-polarised, 5 steps) to 99 s (1,080 k-points, 4 steps) on 16 vCPUs, summing to 3.3 min.", "r²SCAN single point with band energies (16 atoms, 216 k-points, bands at 188 k-points): 18 s on 16 vCPUs (AMD EPYC).", "r²SCAN single point with density of states (16 atoms, 108 k-points, 864-point k-mesh for the density of states): 38 s on 16 vCPUs (Intel Xeon).", "r²SCAN+SOC single point with density of states (16 atoms, 108 k-points, 864-point k-mesh for the density of states): 3.0 min on 16 vCPUs (Intel Xeon).", "Together these used 6.1 vCPU-hours."]}}